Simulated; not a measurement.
{"formula": "C9H11MnN9O2", "space_group": "C2/c", "property": "electric field gradients and quadrupole couplings", "method": {"name": "r²SCAN+rVV10", "program": "dft", "known_error": "In our tests on 74 crystals, none a known magnet or with a U, 83 quadrupole couplings lay typically 10% from the measured ones, but small ones can be far off, and in four salts with nearly degenerate d orbitals Fe's Mössbauer splittings were mostly 1.6 to 3 times too large."}, "notes": ["The gradients are for atoms at rest. Vzz is the tensor's principal value of largest size. A coupling is the size of eQVzz/h, for the isotope's tabulated quadrupole moment Q (Stone, IAEA, INDC(NDS)-0833, 2021). A site's number counts its element's sites in the structure's order.", "The gradients are those of the magnetic state, whose order, uneven filling of the orbitals or slight distortion can give a site a gradient or an asymmetry that the structure's symmetry forbids. Where it makes a site's atoms differ, the largest is given. An NQR line leaves out the hyperfine field of that order, which would split it.", "Our tests had no ²H, and no ¹⁴N in a molecule. Where water or a CH₃, NH₃ or NH₄ group turns, a measured coupling is an average, and can be far smaller.", "The remaining notes are on the crystal's structure and ground state.", "r²SCAN makes azides too stable beside N₂. So an azide can seem stable though the real one would release energy by giving off N₂.", "Without a U, the gap in r²SCAN+rVV10 of a compound with moments on an open d shell can be several times too narrow.", "r²SCAN+rVV10 can choose the wrong magnetic order, or give one to a crystal that really has none."], "caution": "Some of these results are doubtful; see the notes after them.", "values": {"sites": {"Mn": {"Vzz_1e21_V_per_m2": 1.54, "asymmetry": 0.4, "Vzz_axis": "towards a neighbouring N", "isotope": "55Mn", "quadrupole_coupling_size_MHz": 12.3, "highest_NQR_line_MHz": 3.59}, "C1": {"Vzz_1e21_V_per_m2": 4.32, "asymmetry": 0.14}, "C2": {"Vzz_1e21_V_per_m2": 2.56, "asymmetry": 0.73}, "C3": {"Vzz_1e21_V_per_m2": 2.77, "asymmetry": 0.18}, "C4": {"Vzz_1e21_V_per_m2": 2.53, "asymmetry": 0.33}, "C5": {"Vzz_1e21_V_per_m2": 1.15, "asymmetry": 0.77}, "O": {"Vzz_1e21_V_per_m2": 19.8, "asymmetry": 0.69, "isotope": "17O", "quadrupole_coupling_size_MHz": 12.3, "highest_NQR_line_MHz": 3.41}, "N1": {"Vzz_1e21_V_per_m2": -7.41, "asymmetry": 0.08, "isotope": "14N", "quadrupole_coupling_size_MHz": 3.66, "highest_NQR_line_MHz": 2.81}, "N2": {"Vzz_1e21_V_per_m2": 6.92, "asymmetry": 0.07, "isotope": "14N", "quadrupole_coupling_size_MHz": 3.42, "highest_NQR_line_MHz": 2.63}, "N3": {"Vzz_1e21_V_per_m2": -0.86, "asymmetry": 0.34, "isotope": "14N", "quadrupole_coupling_size_MHz": 0.426, "highest_NQR_line_MHz": 0.355}, "N4": {"Vzz_1e21_V_per_m2": 0.92, "asymmetry": 0.92, "isotope": "14N", "quadrupole_coupling_size_MHz": 0.453, "highest_NQR_line_MHz": 0.443}, "N5": {"Vzz_1e21_V_per_m2": -9.87, "asymmetry": 0.81, "isotope": "14N", "quadrupole_coupling_size_MHz": 4.88, "highest_NQR_line_MHz": 4.65}, "H1": {"Vzz_1e21_V_per_m2": 2.76, "asymmetry": 0.01, "isotope": "2H", "quadrupole_coupling_size_MHz": 0.191, "highest_NQR_line_MHz": 0.144}, "H2": {"Vzz_1e21_V_per_m2": 2.88, "asymmetry": 0.06, "isotope": "2H", "quadrupole_coupling_size_MHz": 0.199, "highest_NQR_line_MHz": 0.152}, "H3": {"Vzz_1e21_V_per_m2": 3.09, "asymmetry": 0.2, "isotope": "2H", "quadrupole_coupling_size_MHz": 0.214, "highest_NQR_line_MHz": 0.171}, "H4": {"Vzz_1e21_V_per_m2": 2.76, "asymmetry": 0.02, "isotope": "2H", "quadrupole_coupling_size_MHz": 0.19, "highest_NQR_line_MHz": 0.144}, "H5": {"Vzz_1e21_V_per_m2": 2.73, "asymmetry": 0.03, "isotope": "2H", "quadrupole_coupling_size_MHz": 0.189, "highest_NQR_line_MHz": 0.143}, "H6": {"Vzz_1e21_V_per_m2": 2.78, "asymmetry": 0.03, "isotope": "2H", "quadrupole_coupling_size_MHz": 0.192, "highest_NQR_line_MHz": 0.145}}}, "structure": {"cell": {"a": 17.115, "b": 11.692, "c": 6.374, "beta": 106.22}, "sites": [["Mn", "4e", 0, 0.0697, 0.25], ["C", "4e", 0, 0.5015, 0.25], ["C", "8f", 0.0679, 0.323, 0.2527], ["C", "8f", 0.0706, 0.442, 0.2567], ["C", "8f", 0.1386, 0.2533, 0.2446], ["C", "8f", 0.2174, 0.3079, 0.2494], ["O", "8f", 0.1855, 0.0766, 0.2037], ["N", "4e", 0, 0.2654, 0.25], ["N", "8f", 0.0619, 0.0783, 0.6154], ["N", "8f", 0.0796, 0.1725, 0.6913], ["N", "8f", 0.0968, 0.2628, 0.7592], ["N", "8f", 0.123, 0.1457, 0.2235], ["H", "4e", 0, 0.5939, 0.25], ["H", "8f", 0.126, 0.4877, 0.2604], ["H", "8f", 0.1557, 0.0031, 0.1712], ["H", "8f", 0.21, 0.3607, 0.1034], ["H", "8f", 0.2375, 0.3637, 0.3922], ["H", "8f", 0.2363, 0.2559, 0.7475]], "relaxed_in": "r²SCAN+rVV10", "starting_structure": "a measured one from the Crystallography Open Database"}, "ground_state": {"method": "r²SCAN+rVV10", "program": "dft", "energy_above_hull_meV_per_atom": 364, "magnetic_order": "ferromagnetic", "kind_of_order_is_decided_in_this_method": false}, "notes_on_the_results": {"notes": ["By Löwdin's projections, Mn's d orbitals hold 5.25 electrons, and dxy + dx²−y² − (dxz + dyz)/2 − dz² is +0.04, with z along the axis of Vzz. These counts move charge from anions to cations, so they compare only between sites with like neighbours, and to about 0.03 electron. A positive imbalance makes Vzz more positive, but uneven p orbitals, which aren't counted, often outweigh it.", "Where the asymmetry is near 1, Vzz's sign and axis say little.", "The remaining notes are on the crystal's structure and ground state.", "The magnetic order is undecided, since the lowest states are too close to rank with confidence."]}, "run_times": {"this_property": ["r²SCAN+rVV10 single point with electric field gradients (64 atoms, 72 k-points, spin-polarised): 77 s on 16 vCPUs (AMD EPYC).", "r²SCAN+rVV10 single point (64 atoms, 72 k-points, spin-polarised): 1.8 min on 16 vCPUs (AMD EPYC).", "Together these used 49 vCPU-minutes."]}}